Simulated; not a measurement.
{"formula": "LaPb3", "space_group": "Pm-3m", "property": "Bader charges", "method": {"name": "r²SCAN, with Bader's analysis of the density", "program": "our DFT code", "known_error": "In our tests on over 100 crystals, our DFT code's and VASP's mean charges of an element differed by 0.01 e in the median, and by about 0.3 e at most, in perchlorates, where our DFT code's match a calculation with all the electrons."}, "notes": ["A Bader charge is not an oxidation state: in a salt it's usually smaller, and in an alloy it also counts how the atoms share the space.", "Our own script averages the atoms' charges, and gives any maximum of the density on a bond between two like atoms of a non-metal or metalloid to those atoms.", "Electrons between the atoms, as in an electride, count as an atom's unless the density has a maximum there.", "The values leave out spin–orbit coupling."], "caution": "The crystal's structure or ground state is in some doubt; see the notes after the results.", "structure": {"cell": {"a": 4.948}, "sites": [["La", "1a", 0, 0, 0], ["Pb", "3c", 0, 0.5, 0.5]], "relaxed_in": "r²SCAN", "starting_structure": "a measured one from the Crystallography Open Database"}, "values": {"mean_charges_e": {"La": 1.36, "Pb": -0.45}, "mean_basin_volumes_Å3": {"La": 24.6, "Pb": 32.2}}, "ground_state": {"method": "r²SCAN", "program": "our DFT code", "energy_above_hull_meV_per_atom": 0, "magnetic_order": "none"}, "notes_on_the_results": {"notes": ["The remaining notes are on the crystal's structure and ground state.", "Spin–orbit coupling takes the ground state's density of states at the Fermi level from 0.74 to 0.94 per eV per atom. So large a change may come from a sharp peak, and is then unreliable."]}, "run_times": {"this_property": ["Our DFT code, r²SCAN single point with Bader charges (4 atoms, 2,048 k-points): 11 s on 4 vCPUs (AMD EPYC)."]}}